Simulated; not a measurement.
{"formula": "Ba3In8Sn3", "space_group": "Immm", "property": "orbital make-up of the electronic states", "method": {"name": "r²SCAN, with Löwdin's projections of the states", "program": "our DFT code", "known_error": "In our tests on 61 crystals, our DFT code and VASP agreed within 0.05 eV on a centre and 1 point on a share nine times in ten, but another choice of orbitals often changes a share by 10 to 60% of itself, and typically moves a centre by 0.1 eV, or by 0.3 for an early metal's d and 0.7 for a metal's p."}, "notes": ["Our DFT code projects the states on free atoms' orbitals, made orthogonal by Löwdin's method, and our own script averages over energy, so counts and shares are approximate.", "A shell's centre is the mean energy of the middle 80% of its filled states, over all its element's atoms, and its marks are the means around their 10% and 90% points. Its count includes its share of the bonds, so a formally empty shell has one too.", "Energies are from the Fermi level, and states are counted down to −17 eV. A shell may have gaps between its marks, so its centre is a mean and needn't be a level. Weight in a distant band can pull a mark far out, and the centre too.", "Densities of states are of both spins, and are converged to about 5%, except beside narrow peaks and in dips. Those at the Fermi level are averaged over about 0.1 eV, so beside a steep edge they take in its tail.", "The rest of the states lies in shells that aren't named, such as most elements' outer s, or in no orbital, as between the atoms. Most metals' empty p shells aren't projected on, so their neighbours' counts and shares take in part of that weight.", "The empty d shell of Ba is projected on for the shares, and not for the counts.", "The d shell of Ba is wide enough to take in part of the neighbours' states, so its weight at the Fermi level can be too high.", "These states are calculated without spin–orbit coupling, which would split Ba 5p, In 5p and Sn 5p.", "The remaining notes are on the crystal's structure and ground state.", "r²SCAN puts grey tin, the reference for Sn, about 0.1 eV per atom too far below white tin, the metal (against the real difference in Mehl et al., arXiv:2010.07168). So a metal's formation energy can be about 0.1 eV too high for each Sn atom, as our fit to measured intermetallics also finds, with a wide scatter. That changes its energy above the hull only where elemental Sn is a competing phase."], "structure": {"cell": {"a": 5.052, "b": 11.381, "c": 14.804}, "sites": [["Ba", "2a", 0, 0, 0], ["Ba", "4i", 0, 0, 0.3189], ["In", "8l", 0, 0.2695, 0.1479], ["In", "8l", 0, 0.372, 0.3358], ["Sn", "2d", 0.5, 0, 0.5], ["Sn", "4h", 0, 0.2144, 0.5]], "relaxed_in": "r²SCAN", "starting_structure": "a calculated one from the Alexandria database"}, "values": {"filled_shells": {"Ba 5p": {"electrons_per_atom": 5.9, "centre_eV": -14.08, "lower_mark_eV": -14.2, "upper_mark_eV": -13.7}, "In 5s": {"electrons_per_atom": 1.2, "centre_eV": -5.5, "lower_mark_eV": -8.4, "upper_mark_eV": -1.9}, "In 5p": {"electrons_per_atom": 2.2, "centre_eV": -2.86, "lower_mark_eV": -8.0, "upper_mark_eV": -0.6}, "Sn 5s": {"electrons_per_atom": 1.6, "centre_eV": -6.76, "lower_mark_eV": -9.1, "upper_mark_eV": -2.0}, "Sn 5p": {"electrons_per_atom": 2.6, "centre_eV": -2.63, "lower_mark_eV": -6.8, "upper_mark_eV": -0.7}}, "states_at_the_fermi_level_per_eV_per_atom": 0.36, "mean_states_per_eV_per_atom_in_ranges_from_the_fermi_level": {"−1.5 to 0 eV": 0.47, "−0.3 to 0 eV": 0.39, "0 to 0.3 eV": 0.33, "0 to 1.5 eV": 0.47}, "shares_at_the_fermi_level_percent": {"In 5p": 43, "Sn 5p": 21, "Ba 5d": 20, "In 5s": 9, "Sn 5s": 5, "the rest": 4}, "states_at_the_fermi_level_per_eV_per_atom_of_its_element": {"Ba 5d": 0.33, "In 5s": 0.056, "In 5p": 0.27, "Sn 5s": 0.076, "Sn 5p": 0.35}}, "ground_state": {"method": "r²SCAN", "program": "our DFT code", "energy_above_hull_meV_per_atom": 55, "magnetic_order": "none"}, "notes_on_the_results": {"notes": ["Within 1.5 eV of the Fermi level the density of states, per eV and atom and averaged over about 0.1 eV, is highest (0.66) at −1.45 eV. It stays above half of that from −2.98 to +0.03 eV, which reaches beyond those 1.5 eV. Within 1.5 eV of the Fermi level it is lowest (0.32) at +0.10 eV."]}, "run_times": {"this_property": ["Our DFT code, r²SCAN single point with density of states, 2 runs (14 atoms, 8×8×8 k-mesh, 14×14×14 k-mesh for the density of states): 1.9 to 2.0 min each on 16 vCPUs (AMD EPYC).", "Of these, the runs added for the analysis of the shells (methods run: r²SCAN) used 31 vCPU-minutes.", "Of these, the runs added for the analysis of the Fermi level (methods run: r²SCAN) used 33 vCPU-minutes.", "A calculation may also rest on runs that weren't added for it."]}}